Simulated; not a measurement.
{"formula": "Li5Pt2H9", "space_group": "I4/mcm", "property": "spin–orbit splittings at the band edges", "method": {"name": "r²SCAN with spin–orbit coupling", "program": "dft", "known_error": "In our tests on 11 semiconductors with no atom heavier than tellurium, r²SCAN's split-off energies were typically 5% under the measured ones (in Carrier and Wei, arXiv:cond-mat/0403409), while its gaps are usually too narrow, and its spin splittings have had only one test against measurement (Sakano et al., arXiv:1205.3005)."}, "notes": ["The bands, and so the gap, were made self-consistent with spin–orbit coupling, with no atom moved.", "The crystal has an inversion, which with time reversal keeps every level twofold, so no band's spins are split.", "Coordinates of k are in the reciprocal axes of the conventional cell."], "caution": "The crystal's structure or ground state is in some doubt; see the notes after the results.", "values": {"r²SCAN_gap_without_the_coupling_eV": 0.15, "r²SCAN_gap_with_the_coupling_eV": 0.17, "valence_top_at": "near k = (0.96, 0, 0)", "conduction_bottom_at": "Γ", "valence_spin_splitting_meV": 0, "valence_spin_splitting_coefficient_α_eV_Å": 0, "conduction_spin_splitting_meV": 0, "conduction_spin_splitting_coefficient_α_eV_Å": 0}, "structure": {"cell": {"a": 8.314, "c": 8.465}, "sites": [["Li", "4c", 0, 0, 0], ["Li", "16l", 0.149, 0.649, 0.1581], ["Pt", "8h", 0.3421, 0.8421, 0], ["H", "4d", 0, 0.5, 0], ["H", "32m", 0.0743, 0.2283, 0.1353]], "relaxed_in": "r²SCAN", "starting_structure": "a calculated one from the Materials Project"}, "ground_state": {"method": "r²SCAN", "program": "dft", "energy_above_hull_meV_per_atom": 4, "magnetic_order": "none"}, "notes_on_the_results": {"notes": ["Without the coupling, neither edge is a threefold level that lies clear of the other bands, so no split-off energy is given.", "The remaining notes are on the crystal's structure and ground state.", "In r²SCAN, a gap as narrow as this crystal's is often half the real one, or less."]}, "run_times": {"this_property": ["r²SCAN+SOC single point with band energies (32 atoms, 4×4×4 k-mesh, with a search for the band edges over many further k-points): 13 s on 16 vCPUs (AMD EPYC)."]}}